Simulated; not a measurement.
{"material": "amorphous Si₈₁B₁₉ oxynitride with 55% N", "family": "silicate glasses and oxynitrides", "design": {"base": "Si", "second": "B", "second_percent": 19, "third": null, "third_percent": 0, "fourth": null, "fourth_percent": 0, "nitrogen": 55}, "nominal_atomic_percent": {"B": 7.62, "N": 32.95, "O": 26.96, "Si": 32.48}, "method": "The learned potential PET-MAD-S 1.6 cooled 6 melts of about 100 atoms (starting temperature 3900 to 4400 K) at 110 to 120 K/ps, with its pressure corrected to DFT's, to 45% of their starting temperature, and then to 300 K in a few ps. r²SCAN+rVV10 then relaxed each glass's atoms and volume at 0 K. Springs kept the hot anions from pairing. So fast a quench leaves more disorder than a real glass has, and the composition may really crystallise or unmix. VASP then calculated the cells in r²SCAN+rVV10 at one k-point, without spin. A cell counts as relaxed if no force is over 0.15 eV/Å. A learned potential proposes how the ions follow a strain or a field, and directions in which it slides are pinned. That can leave one cell's modulus a fifth too high. The moduli are Voigt's averages, an upper bound. Neighbours are counted within 1.32 times the cation's usual distance to its three nearest anions, and their means are over the cations. The mean bond length averages each kind of bond's median. The formation energy is from the elements' crystals and molecules, whose runs had their own cutoff and k-meshes, with no correction. The electrons' responses are plain r²SCAN's. The spectrum is of independent electrons on a finer mesh, with the empty bands raised by HSE06's shift. Tauc's line is fitted where α is 30,000 to 200,000 per cm, and no gap is given where it ends well below the cells' lowest transitions. The index is at 633 nm, from ε∞ in a finite field, with that spectrum's dispersion.", "check_against_measurements": {"summary": "Against measurements on dense films and bulk glasses of oxides and oxynitrides, this method's mean error, and its root-mean-square error in a change, were: density 1% low and 5% (45 cases); Young's modulus 18% low and 21% (29 cases); index 1% high and 3% (34 cases); dielectric constant κ 3% low and 37% (76 cases); Tauc gap 13% low and 23% (31 cases, and 1 with no value). Over amorphous materials of all sorts, they were 1% high and 2% for 50 bond lengths, and 1% high and 13% for 53 coordination numbers. No formation energy or thermal conductivity was compared.", "properties": {"density": {"bar": "met", "least_change_taken_as_resolved": "12%"}, "Young's modulus": {"bar": "missed, with an error in a change of 21% (23% among films), against a bar of 11% and 64% for predicting no change", "least_change_taken_as_resolved": "26%"}, "refractive index": {"bar": "missed, with an error in a change of 4.1% among films, against a bar of 3.5% and 19% for predicting no change", "least_change_taken_as_resolved": "7%"}, "dielectric constant κ": {"bar": "missed, with an error in a change of 37% (45% among films), against a bar of 15% and 90% for predicting no change", "least_change_taken_as_resolved": "57%"}, "Tauc gap": {"bar": "missed, with an error in a change of 23%, against a bar of 9% and 39% for predicting no change", "least_change_taken_as_resolved": "26%"}, "mean bond length": {"bar": "missed, with an error in a change of 2.7% among films, against a bar of 2% and 22% for predicting no change", "least_change_taken_as_resolved": "4%"}, "mean coordination number": {"bar": "missed, with an error in a change of 13% (15% among films), against a bar of 10% and 69% for predicting no change", "least_change_taken_as_resolved": "17%"}}}, "caution": "Some of these results are doubtful; see the notes after them.", "density_g_per_cm3": {"mean": 2.628, "standard_error": 0.066, "cells": 6}, "youngs_modulus_gpa": {"mean": 158.388, "standard_error": 9.553, "cells": 6}, "refractive_index": {"mean": 1.787, "standard_error": 0.028, "cells": 4}, "static_dielectric_constant": {"mean": 6.187, "standard_error": 0.336, "cells": 4}, "tauc_gap_ev": {"mean": 4.951, "standard_error": 0.191, "cells": 4}, "mean_coordination": {"mean": 3.797, "standard_error": 0.011, "cells": 6}, "mean_bond_length_angstrom": {"mean": 1.657, "standard_error": 0.002, "cells": 6}, "formation_energy_ev_per_atom": {"mean": -1.76, "standard_error": 0.009, "cells": 6}, "reuss_lower_bound_on_youngs_modulus_gpa": 146.97, "neighbours": {"B": {"N": {"number": 2.196, "median_distance_angstrom": 1.455}, "O": {"number": 0.804, "median_distance_angstrom": 1.387}}, "N": {"B": {"number": 0.51, "median_distance_angstrom": 1.455}, "Si": {"number": 2.449, "median_distance_angstrom": 1.733}}, "O": {"B": {"number": 0.228, "median_distance_angstrom": 1.387}, "Si": {"number": 1.802, "median_distance_angstrom": 1.633}}, "Si": {"N": {"number": 2.487, "median_distance_angstrom": 1.733}, "O": {"number": 1.497, "median_distance_angstrom": 1.633}}}, "spectrum": {"note": "Near and below the gap it includes the defect states that so fast a quench leaves.", "photon_energy_ev": [4.0, 4.5, 5.0, 5.5, 6.0, 6.5, 7.0, 7.5, 8.0], "epsilon_2": [0.014, 0.036, 0.055, 0.15, 0.305, 0.577, 0.892, 1.307, 1.726]}, "notes_on_the_results": {"known_limit": "Over the 6 cells of amorphous Si₈₁B₁₉ oxynitride with 55% N, 4 of the 46 B atoms have only two neighbours. The learned potential's fast quench often leaves such atoms, so boron's coordination here, and the properties that depend on it, needn't be a real glass's.", "remarks": ["HSE06's highest filled and lowest empty levels at Γ, which may be a defect's, lie 3.98, 4.21, 4.02, 4.86 eV apart in the cells. It puts the six levels on each side of the gap 0.94 eV further apart, on average, than r²SCAN does.", "Tauc's line is fitted to the cells' mean r²SCAN spectrum of independent electrons, raised by that much, where α is 30,000 to 200,000 cm⁻¹. α first reaches 10,000 cm⁻¹ at 5.15 eV and 100,000 cm⁻¹ at 6.65 eV.", "The cells' own indices are 1.820, 1.779, 1.837, 1.708, and those cells' mean density is 2.682 g/cm³."]}, "run_times": ["melt and quench on the learned potential PET-MAD-S 1.6 (with VASP's single points, to correct its pressure), 5 runs (97 to 102 atoms): 7,801 to 8,341 s each on 4 vCPUs (AMD EPYC).", "r²SCAN+rVV10 relaxation in VASP, 6 runs (97 to 102 atoms): 201 to 651 s each on 16 vCPUs (AMD EPYC, Intel Xeon).", "r²SCAN response to a field in VASP, 4 runs (97 to 102 atoms): 838 to 1,779 s each on 16 vCPUs (AMD EPYC).", "r²SCAN+rVV10 force constants in VASP, 4 runs (97 to 102 atoms): 229 to 517 s each on 16 vCPUs (AMD EPYC, Intel Xeon).", "r²SCAN+rVV10 elastic constants in VASP, 6 runs (97 to 102 atoms): 456 to 987 s each on 16 vCPUs (AMD EPYC, Intel Xeon).", "HSE06 levels in VASP, 4 runs (97 to 102 atoms): 104 to 179 s each on 16 vCPUs (AMD EPYC).", "r²SCAN optical spectrum in VASP, 4 runs (97 to 102 atoms): 259 to 570 s each on 16 vCPUs (AMD EPYC, Intel Xeon).", "melt and quench on the learned potential PET-MAD-S 1.6 (100 atoms): 8,391 s on 4 vCPUs (AMD EPYC)."]}